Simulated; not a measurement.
{"formula": "VMn2B4", "space_group": "Immm", "property": "optical response and colour of a metal", "method": {"name": "r²SCAN", "program": "dft", "known_error": "In our tests on 21 metals, its reflectance near 633 nm missed the measured one by 4 percentage points in the median, but by 19 to 28 in copper, TiN and AuAl₂, and in an earlier test by 38 in VN."}, "notes": ["The spectrum is that of independent particles, without local fields or spin–orbit coupling. The free electrons' damping isn't calculated, but taken as 0.1 eV. The transitions between bands are smeared by 0.1 eV, and their lifetimes, which would smooth peaks and dips, are left out.", "A reflectance is a flat surface's at normal incidence, and the colour is that of its mirror reflection in daylight. They and ε are means over polarisations. The film is free-standing and has that mean ε, and the sunlight is AM1.5G. The sphere is far smaller than the wavelength, and a value for a range is a mean over photon energy.", "These are the figures of the magnetic order that is given, and can change much with that order. The plasma energy and colour can be far off if the moments are false.", "The lowest plasmon is taken as the first energy at which ε₁ rises through zero with an ε₂ under 2, or under 5 if that zero is sharp.", "The remaining notes are on the crystal's structure and ground state.", "r²SCAN can give a metal moments that are too large, or that the real one lacks, and can choose the wrong order."], "structure": {"cell": {"a": 2.956, "b": 3.023, "c": 12.762}, "sites": [["V", "2a", 0, 0, 0], ["Mn", "4j", 0.5, 0, 0.1862], ["B", "4i", 0, 0, 0.4323], ["B", "4j", 0.5, 0, 0.3582]], "relaxed_in": "r²SCAN", "starting_structure": "a calculated one, made by putting other elements into a structure from the Materials Project or the Crystallography Open Database and relaxing it with the learned potential PET-OMat"}, "values": {"unscreened_plasma_energy_of_free_electrons_eV": 4.0, "least_unscreened_plasma_energy_over_polarisations_eV": 3.57, "polarisation_of_plasmon_and_onset": "along a", "lowest_plasmon_eV": null, "interband_onset_eV": null, "reflectance_percent": {"450 nm": 48, "550 nm": 55, "633 nm": 54, "650 nm": 54}, "permittivity_at_633_nm": {"ε1": 2.9, "ε2": 23}, "interband_ε2": {"0.5 eV": 43, "0.75 eV": 34, "1 eV": 32, "1.25 eV": 30, "1.5 eV": 27, "2 eV": 22, "3 eV": 14, "5 eV": 9.4}, "colour_CIELAB": {"L*": 78, "a*": -2, "b*": 5, "C*": 5}, "sunlight_absorbed_by_an_opaque_piece_percent": 44, "daylight_through_a_10_nm_film_percent": 21, "width_of_hyperbolic_range_eV": 0.0, "absorption_of_a_small_sphere_in_water_um2_per_um3": {"400 to 700 nm": 14, "700 to 1350 nm": 4.6}, "mean_interband_ε2_from_800_to_2500_nm": 33}, "ground_state": {"method": "r²SCAN", "program": "dft", "energy_above_hull_meV_per_atom": 0, "magnetic_order": "ferromagnetic"}, "notes_on_the_results": {"notes": ["The free electrons' plasma energy is 4.00 eV (4.2 along a, 4.2 along b and 3.6 along c). The plasmon is given for light polarised along a, where the crystal conducts best. That polarisation's ε₁ first rises through zero at 0.88 eV, but with an ε₂ of 31 that is too damped to count as a plasmon. That polarisation has no plasmon up to 24 eV.", "For light polarised along a, the ε₂ of the transitions between bands is already over 1 at 0.3 eV, the lowest energy that is looked at, so no onset is given.", "At 633 nm, by axis, ε is 4.7 + 19i along a, 5.9 + 28i along b and −1.9 + 22i along c. Depending on the polarisation, it reflects 49% along a, 56% along b and 57% along c, a contrast of 8 points.", "The absorption of a small sphere of it in water has no strong, clear peak between 0.5 and 5 eV, but rises to 51 μm² per μm³ by 5 eV. The sphere's plasmon needs ε₁ near −3.5 and a small ε₂.", "From 4.45 eV to 6.78 eV, ε₁ is negative for one polarisation and positive for another, and that is the widest of several such stretches. But to count as hyperbolic it has to be larger in size than ε₂ in both, and no such range is 0.05 eV wide. Within that stretch it comes nearest at 6.26 eV, where ε is 1.4 + 8.1i along a, 0.07 + 7.2i along b and −1.4 + 8.2i along c."]}, "run_times": {"this_property": ["r²SCAN single point with independent-particle optics (7 atoms, 1,600 k-points, 37 empty bands, spin-polarised): 2.9 min on 16 vCPUs (AMD EPYC)."]}}